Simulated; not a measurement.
{"formula": "Co", "space_group": "P6_3/mmc", "property": "relaxed structure and ground state", "method": {"name": "PBE0", "program": "dft", "in_general": "The crystal is relaxed with density functional theory in a plane-wave PAW code, using PBE0, a hybrid functional with a quarter of exact exchange, with spin. DFT starts from a learned potential's guess (PET-MAD or PET-OMat) where that lies near the starting structure, and from the starting structure too where the guess goes far. A few collinear magnetic orders are tried wherever a moment survives, and the relaxation keeps the starting symmetry unless such an order lowers it. All this is at 0 K, for perfectly ordered crystals, without zero-point energy, spin–orbit coupling, a Hubbard U or long-range dispersion forces. Here r²SCAN relaxes each crystal first and searches its magnetic orders. PBE0 then relaxes it again on a coarser k-mesh, and its energy is corrected to the usual mesh by the change that r²SCAN shows between the two. In HSE06, where we tested it, that leaves an error of about 2 meV per atom in an insulator, and up to 20 in a metal. Where both functionals give a crystal no moments and a gap of over 0.15 eV, and r²SCAN shows that the coarser mesh displaces its structure, that is corrected in the same way.", "caveats": ["The hcp Co that was compared keeps the crystal's symmetry. In our tests in HSE06, a state of its d orbitals with lower symmetry lay up to 0.11 eV per atom below that, though still above fcc Co."]}, "notes": ["PBE0 began from r²SCAN's result, and ran on a coarser k-mesh. Its energy is corrected to the usual mesh by the change that r²SCAN shows between the two, which in a metal leaves it uncertain by 5 to 20 meV per atom.", "The hcp Co that was compared keeps the crystal's symmetry. In our tests in HSE06, a state of its d orbitals with lower symmetry lay up to 0.11 eV per atom below that, though still above fcc Co."], "caution": "Some of these results are doubtful; see the notes after them.", "structure": {"cell": {"a": 2.67, "c": 4.11}, "sites": [["Co", "2c", "1/3", "2/3", 0.25]], "relaxed_in": "PBE0", "starting_structure": "a measured one from the Crystallography Open Database", "before_relaxation": {"space_group": "P6_3/mmc", "cell": {"a": 2.507, "c": 4.07}, "sites": [["Co", "2c", "1/3", "2/3", 0.25]]}}, "values": {"volume_Å3_per_atom": 12.68, "density_g_per_cm3": 7.72, "formation_energy_eV_per_atom": 0.13, "band_gap_eV": 0.0, "magnetic_order": "antiferromagnetic", "net_spin_moment_μB_per_formula_unit": 0.0, "largest_atomic_spin_moment_μB": 2.28}, "measured": ["Measured at an unlisted temperature: a = 2.507 Å and c = 4.070 Å (Taylor and Floyd, Acta Crystallographica, 1950; COD 9010967). The relaxed volume is 14.5% larger."], "notes_on_the_results": {"notes": ["Relaxed Co: space group P6_3/mmc, 2 atoms in the primitive cell, 12.68 Å³ per atom, 7.72 g/cm³", "Neighbours: Co has 12 Co (6 at 2.57 and 6 at 2.67 Å) [anticuboctahedron].", "Formation energy: 0.130 eV per atom, from ferromagnetic fcc Co (space group Fm-3m; PBE0 puts this form 130 meV per atom lower than hcp Co).", "Magnetism: antiferromagnetic, with no net moment. Spins are opposed in half of the Co–Co pairs at 2.57 Å and in none at 2.67 Å. The spins form (001) layers 2.1 Å apart, two up and two down. The moments within atomic spheres, whose radii are about 0.4 of each atom's shortest bond and so grow with it, are Co ±2.28 μB. r²SCAN searched the magnetic orders from nine collinear starts, and its best with opposed spins was then relaxed in PBE0, as were parallel spins. In PBE0 it lies 23 meV per Co below them, give or take 20 on these k-meshes. In r²SCAN itself, the best order with opposed spins lies 141 meV per Co above parallel spins.", "The d or f electrons can settle in several states. Started with a U on them, they end 43 meV per atom lower than from the usual start, before PBE0 moves any atom, and that state is given. The U itself isn't in the result. In a magnetic alloy or element, PBE0 has several states of the d orbitals, and one of lower symmetry may lie below this one. In our tests in HSE06 one did in four of eight such metals, by 0.04 to 0.21 eV per atom. Opposed spins can themselves lower the symmetry and reach such a state, so the difference between the two orders may be off by as much.", "This state shifts atoms by up to 0.08 Å, which is averaged out in the structure above.", "r²SCAN had relaxed the crystal to 10.62 Å³ per atom.", "Band gap (PBE0): none, so it is a metal."], "on_the_method": {"caveats": ["The U itself isn't in the result. In a magnetic alloy or element, PBE0 has several states of the d orbitals, and one of lower symmetry may lie below this one. In our tests in HSE06 one did in four of eight such metals, by 0.04 to 0.21 eV per atom. Opposed spins can themselves lower the symmetry and reach such a state, so the difference between the two orders may be off by as much."]}}, "run_times": {"this_calculation": ["r²SCAN single point, 14 runs: from 3 s (2 atoms, 486 k-points, spin-polarised) to 9 s (2 atoms, 10,140 k-points, spin-polarised) on 4 vCPUs, summing to 72 s.", "r²SCAN single point, 4 runs (spin-polarised): from 6 s to 18 s (both of those: 8 atoms, 1,100 k-points, light settings) on 16 vCPUs, summing to 42 s.", "r²SCAN relaxation, 2 runs (spin-polarised): 8 s (2 atoms, 5,200 k-points, 6 steps) and 10 s (4 atoms, 1,125 k-points, 7 steps) on 4 vCPUs (Intel Xeon).", "r²SCAN relaxation, 2 runs (spin-polarised, 6 steps): 11 s (4 atoms, 5,832 k-points) and 22 s (2 atoms, 12,393 k-points) on 16 vCPUs.", "PBE0 single point, 4 runs (spin-polarised): from 2.9 min (2 atoms, 2,560 k-points) to 11 min (4 atoms, 1,280 k-points) on 16 vCPUs, summing to 31 min.", "PBE0 relaxation, 4 runs (spin-polarised): from 4.9 min (4 atoms, 576 k-points, 4 steps) to 38 min (4 atoms, 1,280 k-points, 8 steps) on 16 vCPUs (AMD EPYC), summing to 81 min.", "Together these used 30 vCPU-hours."]}}